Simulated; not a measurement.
{"formula": "In8As7P", "space_group": "F-43m", "property": "point defect", "of": {"defect": "P on As's site", "site": ["As", "4a", 0, 0, 0]}, "method": {"name": "r²SCAN+rVV10 supercell at one k-point, searched from several starting structures in PBEsol, corrected for its size, and set against HSE06's band edges", "program": "VASP 6.6.1, with our DFT code for the band edges and the permittivity, and pydefect 0.10.1 for the correction", "known_error": "This sort of defect wasn't checked systematically, but donors' levels deeper than 0.1 eV were 0.4 eV from measured ones on average, and anion vacancies' 0.6 eV; formation energies were 0.5 eV off for Schottky and Frenkel pairs, nearly all in halides, and a like calculation of neutral oxygen vacancies was 0.8 eV off."}, "notes": ["An electron that might trap itself beside it wasn't sought. Only the nearest neighbours are listed, so longer bonds may be left out."], "caution": "The crystal's structure or ground state is in some doubt; see the notes after the results.", "values": {"host_band_gap_eV": 0.53, "stable_charges": [0], "transition_levels": [], "formation_energy_with_fermi_level_at_valence_band_top_eV": {"0": 0.01}, "formation_energy_with_fermi_level_in_mid_gap_eV": 0.01, "growth_for_these_energies": {"favours_the_defect": "most", "chemical_potentials_from_elements_at_0_K_eV": {"P": 0.0, "As": -0.02}, "in_equilibrium_with": ["solid InP from the Materials Project"]}}, "structure": {"cell": {"a": 12.114}, "sites": [["In", "16e", 0.1251, 0.1251, 0.1251], ["In", "16e", 0.6228, 0.6228, 0.6228], ["As", "4a", 0, 0, 0], ["As", "24g", 0.5004, 0.25, 0.25], ["P", "4b", 0.5, 0.5, 0.5]], "relaxed_in": "r²SCAN+rVV10", "starting_structure": "an ordered model of a disordered alloy, made by putting other elements into a structure from the Materials Project or the Crystallography Open Database and relaxing it with the learned potential PET-OMat"}, "ground_state": {"method": "r²SCAN+rVV10", "program": "our DFT code", "energy_above_hull_meV_per_atom": 2, "magnetic_order": "none"}, "notes_on_the_results": {"notes": ["Charges from +2 to −2 were calculated, in a supercell of 64 atoms whose images lie 12.1 Å apart. There, at one mean-value k-point, away from Γ, VASP relaxed twelve defect structures with PBEsol, and then, with r²SCAN+rVV10, the best at each charge that the defect held. A relaxation stops, often at its first step in the second functional, once it is predicted to gain under 4 meV more in the first or 8 meV in the second, and that gain is counted. One that runs out of steps may have up to 50 meV left. The size correction (after Kumagai and Oba) uses a static permittivity of 14.5, from our DFT code's perturbation theory with r²SCAN. That functional gives this crystal a direct gap of only 0.26 eV, so the permittivity is a rough one, from a coarse k-mesh that avoids the points of high symmetry. Of two sites it is on the one that is lowest at a charge of 0, by 0.01 eV in PBEsol. Its other charges were started only there, and on another site its levels may differ.", "Aligned by the mean electrostatic potential, HSE06's valence-band top lies 0.15 eV below r²SCAN+rVV10's, and its conduction-band bottom 0.15 eV above r²SCAN+rVV10's, whose gap is 0.23 eV with the supercell's settings. Unless it is said below, a deep level stays put while those edges move, so its depth changes by that edge's shift.", "The defect is neutral at every Fermi level, with no level in the gap.", "At a charge of 0, it has 4 In at 2.57 Å, where As had 4 In at 2.63 Å.", "These energies put the crystal 2 meV per atom above its competing phases of other formulas, which is within the functional's error, so it is taken as level with them, which narrows the chemical potentials' range or fixes them.", "The remaining notes are on the crystal's structure and ground state.", "In r²SCAN+rVV10, a gap as narrow as this crystal's is often half the real one, or less."]}, "run_times": {"this_property": ["Our DFT code, r²SCAN single point, 2 runs (16 atoms): 9 s (3×3×3 k-mesh) and 18 s (5×5×5 k-mesh) on 4 vCPUs (AMD EPYC).", "Our DFT code, r²SCAN single point with band energies (16 atoms, 4×4×4 k-mesh, bands at 32 k-points): 14 s on 16 vCPUs (AMD EPYC).", "Our DFT code, r²SCAN single point with band energies, 3 runs (16 atoms, 4×4×4 k-mesh): from 13 s (bands at 2 k-points) to 17 s (bands at 4 k-points) on 4 vCPUs (AMD EPYC), summing to 45 s.", "Our DFT code, HSE06 single point (16 atoms, 4×4×4 k-mesh): 1.7 min on 16 vCPUs (AMD EPYC).", "Our DFT code, HSE06 single point with band energies (16 atoms, 4×4×4 k-mesh, bands at 2 k-points): 2.8 min on 16 vCPUs (AMD EPYC).", "Our DFT code, r²SCAN DFPT permittivity and Born charges with their ground state (16 atoms, 3×3×3 k-mesh): 91 s on 16 vCPUs (AMD EPYC).", "Our DFT code, r²SCAN DFPT Γ-point phonons with their ground state (16 atoms, 3×3×3 k-mesh): 12 min on 16 vCPUs (AMD EPYC).", "pydefect, finite-size charge corrections, 10 runs: 2 to 3 s each on 4 vCPUs (Intel Xeon), summing to 23 s.", "Its runs, timed or not, include those on the perfect crystal, and any on an element, but not those behind its hull of competing phases."]}}